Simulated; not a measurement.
{"formula": "GaCrRhO6", "space_group": "P4_2nm", "property": "plasma frequency and Fermi velocity", "method": {"name": "r²SCAN", "program": "The DFT code and BoltzTraP2 26.3.1", "known_error": "In our tests on 28 metals, its plasma frequencies missed the measured ones by 13% in the median and were mostly too high, most of all in the magnets Fe and FeSn, at 1.7 and 2.6 times the measured."}, "notes": ["BoltzTraP2 interpolated the bands from 288 irreducible k-points. The sums over the Fermi surface are at 300 K, without spin–orbit coupling. The plasma frequency is Drude's, unscreened. All electrons are taken to have one mean free path λ, which isn't calculated. Correlations that make electrons heavier are left out.", "These are the figures of the magnetic order that is given, and can change much with that order.", "The remaining notes are on the crystal's structure and ground state.", "Without a U, r²SCAN can turn an insulating oxide or halide with moments into a metal.", "r²SCAN can give a metal moments that are too large, or that the real one lacks, and can choose the wrong order."], "caution": "Some of these results are doubtful; see the notes after them.", "structure": {"cell": {"a": 4.471, "c": 8.942}, "sites": [["Ga", "2a", 0, 0, 0], ["Cr", "2a", 0, 0, 0.3318], ["Rh", "2a", 0, 0, 0.6671], ["O", "4c", 0.1906, 0.1906, 0.4937], ["O", "4c", 0.1931, 0.1931, 0.1714], ["O", "4c", 0.2019, 0.2019, 0.834]], "relaxed_in": "r²SCAN", "starting_structure": "a calculated one from the Alexandria database"}, "values": {"plasma_frequency_eV": 1.45, "rms_fermi_velocity_1e5_m_per_s": 1.71, "resistivity_times_mean_free_path_1e-16_ohm_m2": 42.9, "lowest_plasma_frequency_eV": 1.23, "highest_plasma_frequency_eV": 1.8, "resistivity_times_mean_free_path_along_best_axis_1e-16_ohm_m2": 28.7, "resistivity_times_mean_free_path_along_worst_axis_1e-16_ohm_m2": 57.1, "spin_polarisation_of_current_percent": 100}, "ground_state": {"method": "r²SCAN", "program": "dft", "energy_above_hull_meV_per_atom": 86, "magnetic_order": "ferrimagnetic"}, "notes_on_the_results": {"notes": ["The plasma frequency is 1.23 eV in the ab plane and 1.80 along c, with a root mean square of 1.45.", "The resistivity times λ is 57.1 × 10⁻¹⁶ Ω m² in the ab plane and 28.7 along c, with a harmonic mean of 42.9.", "The mean plasma frequency is 1.45 eV for the spin of the positive moments and 0.00 eV for the spin of the negative moments, which add in squares. In these sums the two spins have 0.27 and 0.00 states per eV and atom. With one relaxation time, the current's spin polarisation is 100%, in favour of the spin of the positive moments.", "In this method it has few carriers, whose number rests on a slight overlap of the bands, so these figures are only rough.", "The remaining notes are on the crystal's structure and ground state.", "The ground state leaves out spin–orbit coupling, which is strong on Rh, and can change or remove the moments, and with them the order and any gap."]}, "run_times": {"this_property": ["r²SCAN single point with band energies, 5 runs (18 atoms, 486 k-points, spin-polarised): from 34 s (bands at 56 k-points) to 80 s (bands at 320 k-points) on 16 vCPUs (AMD EPYC), summing to 4.8 min.", "BoltzTraP2, band interpolation and Boltzmann transport, 3 runs (18 atoms, 9 bands): from 4 s (56 irreducible k-points) to 6 s (288 irreducible k-points) on 4 vCPUs (AMD EPYC), summing to 15 s.", "Together these used 78 vCPU-minutes."]}}